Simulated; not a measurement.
{"material": "amorphous Si₀.₈Tm₀.₂O₁.₉ on 4H-SiC", "family": "amorphous insulators on GaN and silicon carbide", "design": {"channel": "4H-SiC", "host": "Si", "guest": "Tm", "share": 0.2, "nitrogen": 0}, "what": "one cell of amorphous Si₀.₈Tm₀.₂O₁.₉", "formula": "Tm8O76Si32", "method": "Quenched from the melt with the learned potential PET-MAD, which also gave the vibrations, and relaxed with its cell in r²SCAN (our DFT code). The gap with vibrations is from one snapshot, so its difference from the gap at rest is noisy. A gap is at Γ. It passes over one filled level for every 20 anions, and up to as many empty ones that are spread over fewer than ten atoms. The optical permittivity is from r²SCAN in VASP.", "check_against_measurements": {"summary": "Barriers for holes were compared with 18 photoemission values from three groups, mostly of simple oxides on GaN. A change of insulator within one group's values was 0.63 eV off, against 1.03 eV for predicting no change, but among the metal oxides alone it was hardly better than predicting no change. Barriers for electrons failed the same check (1.6 eV off, no better than no change), and oxynitrides, the interface's own dipole and the other properties are unchecked.", "properties": {"barrier for holes": {"bar": "missed, with an error in a change of 0.63 eV, where 0.5 was allowed and predicting no change gives 1.03", "least_change_taken_as_resolved": "0.65 eV"}}, "failed": {"barrier for electrons": "an error in a change of 1.63 eV, against a bar of 0.50 and 1.60 for predicting no change"}}, "known_limit": "Against 12 measured cases on GaN and SiC, ten of this method's conduction edges were within about 0.8 eV, as often high as low. MgO's was about 3 eV too low, and that of an oxide of Al and Ti 1.5 eV too high. So a change in the barrier for electrons between insulators was no better than predicting none. Where our DFT code holds a lanthanide's 4f shell in the core, it uses pslibrary's PAW files with an added f projector. That projector was set by agreement with VASP, so a repeat in VASP isn't wholly independent.", "caveats": ["The learned potential treated Tm as Lu. DFT has Tm with its 4f shell in the core, so the edges leave out any 4f levels.", "By our own rule, a cell is partly crystallised if its cations' strongest Bragg peak is over half a perfect crystal's. Glassy ones have 0.15 to 0.4 of it, and some lie between.", "The hybrid's gaps of these glasses can miss those of real films by about 2 eV either way. Silica's is 9.9 eV against a measured 8.9 (Afanas'ev and Stesmans, 2000), and MgO's barriers on GaN are 2.3 eV for holes and 0.1 for electrons, against a measured 1.2 and 2.8 (Supardan and colleagues, 2019)."], "quench_ps": 13.8, "partly_crystallised": false, "density_g_cm3": 3.534, "optical_permittivity_zz": 2.412, "gap_ev": {"r2scan": 5.135, "hse06": 6.239, "dielectric_dependent_pbe0": 8.643, "dielectric_dependent_pbe0_with_vibrations": 8.098}, "cations": {"Si": {"anions_around": 4.062, "median_bond_angstrom": 1.623}, "Tm": {"anions_around": 6.375, "median_bond_angstrom": 2.279}}, "largest_force_left_ev_angstrom": 0.062, "structure_from_learned_potential": {"lattice_angstrom": [[11.848, 0.0, 0.0], [0.0, 11.848, 0.0], [0.0, 0.0, 11.848]], "sites_fractional": [["O", 0.6676, 0.7782, 0.8274], ["O", 0.7757, 0.6267, 0.966], ["O", 0.5253, 0.796, 0.6566], ["O", 0.4099, 0.2457, 0.4158], ["Si", 0.3203, 0.3057, 0.3299], ["O", 0.6734, 0.1259, 0.0722], ["O", 0.2777, 0.1699, 0.5706], ["Si", 0.0876, 0.228, 0.3751], ["Tm", 0.2471, 0.1732, 0.9845], ["Si", 0.2236, 0.9002, 0.3495], ["O", 0.1419, 0.0162, 0.654], ["Si", 0.4297, 0.8731, 0.7152], ["Si", 0.3945, 0.623, 0.0898], ["O", 0.3131, 0.806, 0.718], ["Si", 0.8199, 0.9168, 0.6299], ["O", 0.3535, 0.3833, 0.5775], ["Si", 0.8125, 0.3527, 0.8083], ["Tm", 0.0019, 0.205, 0.105], ["Si", 0.5675, 0.2763, 0.7266], ["Si", 0.8463, 0.7559, 0.2762], ["O", 0.1854, 0.641, 0.7823], ["O", 0.9186, 0.2708, 0.7779], ["O", 0.818, 0.2901, 0.1393], ["O", 0.9515, 0.8862, 0.6554], ["Si", 0.0963, 0.6734, 0.3152], ["Si", 0.215, 0.7685, 0.8071], ["O", 0.3153, 0.5875, 0.5407], ["O", 0.745, 0.7994, 0.6212], ["O", 0.8039, 0.8812, 0.3099], ["O", 0.1391, 0.8626, 0.1034], ["O", 0.3063, 0.3711, 0.9394], ["Si", 0.387, 0.2504, 0.5508], ["O", 0.5547, 0.1352, 0.7983], ["O", 0.7855, 0.6509, 0.3378], ["O", 0.2617, 0.7929, 0.9319], ["O", 0.99, 0.189, 0.2892], ["Tm", 0.2279, 0.5169, 0.6724], ["Si", 0.4445, 0.3469, 0.9402], ["O", 0.0837, 0.1277, 0.4722], ["O", 0.82, 0.0009, 0.5255], ["O", 0.434, 0.1025, 0.1982], ["O", 0.4427, 0.2285, 0.0217], ["O", 0.9802, 0.7466, 0.3007], ["O", 0.3429, 0.9212, 0.2876], ["O", 0.0679, 0.3523, 0.4208], ["Si", 0.4383, 0.0582, 0.7867], ["O", 0.5975, 0.269, 0.2037], ["O", 0.881, 0.1516, 0.9584], ["O", 0.1268, 0.5014, 0.0004], ["O", 0.6998, 0.2694, 0.7933], ["O", 0.3164, 0.5093, 0.1107], ["O", 0.3475, 0.9441, 0.0729], ["Tm", 0.6066, 0.5834, 0.9978], ["Si", 0.2665, 0.8319, 0.0587], ["O", 0.1787, 0.313, 0.1029], ["O", 0.1928, 0.7669, 0.345], ["Tm", 0.7093, 0.109, 0.8989], ["O", 0.1047, 0.5982, 0.1999], ["O", 0.4967, 0.2163, 0.6213], ["O", 0.4407, 0.6395, 0.9639], ["O", 0.4688, 0.9301, 0.8376], ["Si", 0.6437, 0.7427, 0.6969], ["Si", 0.0808, 0.9736, 0.159], ["O", 0.0836, 0.2165, 0.923], ["Si", 0.8142, 0.4186, 0.076], ["O", 0.1397, 0.0827, 0.0998], ["O", 0.1133, 0.9657, 0.2944], ["O", 0.9885, 0.6697, 0.0285], ["O", 0.1094, 0.8561, 0.7999], ["O", 0.7737, 0.9631, 0.7619], ["O", 0.4888, 0.4938, 0.4121], ["O", 0.2855, 0.429, 0.3743], ["O", 0.0787, 0.4724, 0.6035], ["O", 0.2127, 0.2235, 0.3175], ["Si", 0.039, 0.5592, 0.0869], ["Si", 0.4741, 0.2232, 0.1568], ["Si", 0.1908, 0.0689, 0.5412], ["Si", 0.4253, 0.9641, 0.1869], ["O", 0.7068, 0.9426, 0.9694], ["O", 0.7193, 0.4375, 0.3411], ["Si", 0.758, 0.8704, 0.8673], ["Tm", 0.7188, 0.9506, 0.154], ["O", 0.7582, 0.1091, 0.2665], ["Si", 0.3698, 0.4861, 0.4722], ["O", 0.512, 0.6042, 0.1617], ["Si", 0.8628, 0.7157, 0.0102], ["O", 0.7065, 0.4822, 0.121], ["O", 0.991, 0.0526, 0.7973], ["O", 0.9475, 0.0039, 0.1592], ["Si", 0.9734, 0.1722, 0.8582], ["Tm", 0.8954, 0.0328, 0.3619], ["O", 0.9393, 0.4655, 0.1122], ["Si", 0.2308, 0.4256, 0.046], ["O", 0.8152, 0.3893, 0.9406], ["O", 0.3979, 0.3212, 0.2163], ["O", 0.4729, 0.3329, 0.8097], ["O", 0.3195, 0.7305, 0.1333], ["O", 0.6066, 0.3902, 0.6503], ["O", 0.8177, 0.7659, 0.1366], ["O", 0.0972, 0.5836, 0.4153], ["Si", 0.0383, 0.4748, 0.4757], ["O", 0.8734, 0.818, 0.9177], ["O", 0.5334, 0.4222, 0.0017], ["O", 0.5504, 0.9164, 0.1856], ["Si", 0.7176, 0.2022, 0.1763], ["Si", 0.7832, 0.5308, 0.4109], ["Si", 0.6886, 0.4979, 0.6498], ["O", 0.9073, 0.4923, 0.4478], ["O", 0.7995, 0.4579, 0.7241], ["O", 0.7204, 0.5524, 0.5306], ["Tm", 0.569, 0.4595, 0.2575], ["O", 0.3318, 0.1173, 0.8426], ["O", 0.4153, 0.0004, 0.6599], ["O", 0.2372, 0.9616, 0.4702], ["O", 0.6324, 0.6072, 0.7118], ["Si", 0.0487, 0.9507, 0.7267]]}, "structure_after_r2scan": {"lattice_angstrom": [[11.71, -0.125, -0.039], [-0.125, 11.684, 0.311], [-0.039, 0.311, 11.913]], "sites_fractional": [["O", 0.667, 0.7543, 0.8391], ["O", 0.81, 0.592, 0.9903], ["O", 0.516, 0.7899, 0.6734], ["O", 0.4126, 0.2477, 0.4141], ["Si", 0.3231, 0.3167, 0.3313], ["O", 0.681, 0.1256, 0.0633], ["O", 0.2783, 0.1645, 0.5676], ["Si", 0.0856, 0.23, 0.3664], ["Tm", 0.2555, 0.1552, 0.9963], ["Si", 0.2158, 0.9052, 0.3496], ["O", 0.1367, 0.0099, 0.652], ["Si", 0.4239, 0.8663, 0.7328], ["Si", 0.4021, 0.6384, 0.0938], ["O", 0.3048, 0.7994, 0.7394], ["Si", 0.8122, 0.9123, 0.6317], ["O", 0.3608, 0.3757, 0.5785], ["Si", 0.8189, 0.3564, 0.8075], ["Tm", 0.0064, 0.2383, 0.0926], ["Si", 0.5703, 0.2679, 0.7232], ["Si", 0.8444, 0.7467, 0.2758], ["O", 0.1683, 0.6311, 0.7854], ["O", 0.9228, 0.2736, 0.7742], ["O", 0.8193, 0.2977, 0.1297], ["O", 0.9435, 0.8818, 0.6619], ["Si", 0.0992, 0.6694, 0.3203], ["Si", 0.1991, 0.757, 0.8195], ["O", 0.3215, 0.5834, 0.554], ["O", 0.736, 0.7928, 0.6286], ["O", 0.7957, 0.8667, 0.3132], ["O", 0.1301, 0.8649, 0.1137], ["O", 0.312, 0.4216, 0.9016], ["Si", 0.3921, 0.2445, 0.5495], ["O", 0.5619, 0.1285, 0.7995], ["O", 0.7874, 0.6317, 0.3316], ["O", 0.2366, 0.77, 0.9494], ["O", 0.9917, 0.1907, 0.2759], ["Tm", 0.2365, 0.5047, 0.6908], ["Si", 0.4464, 0.3764, 0.9096], ["O", 0.0816, 0.1255, 0.4651], ["O", 0.8139, 0.9963, 0.523], ["O", 0.4054, 0.1211, 0.1621], ["O", 0.4377, 0.2739, 0.0136], ["O", 0.9806, 0.7382, 0.2951], ["O", 0.3295, 0.9403, 0.2795], ["O", 0.0617, 0.3515, 0.4137], ["Si", 0.4419, 0.0515, 0.796], ["O", 0.5964, 0.2659, 0.1926], ["O", 0.8962, 0.1539, 0.9598], ["O", 0.1285, 0.513, 0.001], ["O", 0.7023, 0.2726, 0.7995], ["O", 0.3269, 0.5176, 0.0949], ["O", 0.3303, 0.951, 0.0624], ["Tm", 0.6148, 0.6044, 0.9995], ["Si", 0.2533, 0.8293, 0.0648], ["O", 0.2009, 0.3168, 0.0762], ["O", 0.1934, 0.7684, 0.3478], ["Tm", 0.7236, 0.1059, 0.8962], ["O", 0.1181, 0.5906, 0.212], ["O", 0.5034, 0.2048, 0.6176], ["O", 0.4531, 0.6776, 0.9738], ["O", 0.4713, 0.9207, 0.8507], ["Si", 0.635, 0.7321, 0.705], ["Si", 0.0628, 0.9724, 0.1628], ["O", 0.1018, 0.216, 0.909], ["Si", 0.8158, 0.4427, 0.0624], ["O", 0.1168, 0.0882, 0.102], ["O", 0.0983, 0.9657, 0.2987], ["O", 0.0041, 0.6827, 0.0491], ["O", 0.0995, 0.8522, 0.8102], ["O", 0.7651, 0.954, 0.7623], ["O", 0.4937, 0.5013, 0.4184], ["O", 0.2886, 0.4366, 0.3795], ["O", 0.0951, 0.446, 0.6084], ["O", 0.2126, 0.2358, 0.3096], ["Si", 0.0513, 0.562, 0.0977], ["Si", 0.467, 0.2449, 0.1457], ["Si", 0.1876, 0.0652, 0.5385], ["Si", 0.4108, 0.9781, 0.1745], ["O", 0.7056, 0.9318, 0.9706], ["O", 0.7251, 0.4181, 0.357], ["Si", 0.7518, 0.8598, 0.8709], ["Tm", 0.7168, 0.9499, 0.1544], ["O", 0.7551, 0.1074, 0.2608], ["Si", 0.3742, 0.4883, 0.4802], ["O", 0.518, 0.6051, 0.1648], ["Si", 0.8743, 0.7087, 0.0219], ["O", 0.6961, 0.4738, 0.1183], ["O", 0.9861, 0.0522, 0.7951], ["O", 0.9265, 0.9807, 0.1653], ["Si", 0.9847, 0.1736, 0.8543], ["Tm", 0.8917, 0.0282, 0.3561], ["O", 0.9481, 0.4644, 0.1168], ["Si", 0.2427, 0.4403, 0.0219], ["O", 0.8331, 0.3901, 0.9366], ["O", 0.4048, 0.3385, 0.2198], ["O", 0.4652, 0.3216, 0.7925], ["O", 0.3226, 0.7374, 0.1451], ["O", 0.613, 0.3814, 0.642], ["O", 0.811, 0.7562, 0.1359], ["O", 0.0966, 0.5817, 0.4266], ["Si", 0.0427, 0.4642, 0.4857], ["O", 0.8684, 0.8033, 0.9183], ["O", 0.5478, 0.4596, 0.9363], ["O", 0.538, 0.937, 0.1788], ["Si", 0.7199, 0.2046, 0.1656], ["Si", 0.7869, 0.5174, 0.4203], ["Si", 0.6883, 0.4963, 0.647], ["O", 0.9077, 0.4841, 0.4747], ["O", 0.8031, 0.4651, 0.7215], ["O", 0.7171, 0.5573, 0.5278], ["Tm", 0.5768, 0.4582, 0.2694], ["O", 0.3396, 0.1116, 0.8537], ["O", 0.4108, 0.9956, 0.6733], ["O", 0.2339, 0.9596, 0.4699], ["O", 0.622, 0.5955, 0.7098], ["Si", 0.0419, 0.948, 0.7304]]}, "run_times": ["r²SCAN and HSE06 on the channel's crystal in our DFT code (8 atoms): 8 s on 16 vCPUs (Intel Xeon).", "melt, quench and vibrations of the glass with PET-MAD, 6 runs (116 atoms): 1,670 to 2,416 s each on 4 vCPUs (AMD EPYC, Intel Xeon).", "r²SCAN relaxation of the glass in our DFT code, 6 runs (116 atoms): 146 to 759 s each on 16 vCPUs (AMD EPYC, Intel Xeon).", "levels of the glass in our DFT code, once with HSE06 and twice with dielectric-dependent PBE0, 6 runs (116 atoms): 254 to 1,258 s each on 16 vCPUs (AMD EPYC, Intel Xeon).", "melt and quench of the insulator on the channel with PET-MAD, 10 runs (296 atoms): 1,083 to 3,422 s each on 16 vCPUs (AMD EPYC).", "r²SCAN relaxation of the stack in our DFT code, 10 runs (392 atoms): 172 to 1,094 s each on 16 vCPUs (AMD EPYC, Intel Xeon)."]}